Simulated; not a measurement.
{"formula": "Na6AuF12", "space_group": "P-1", "property": "Mössbauer parameters", "of": {"nucleus": "197Au"}, "method": {"name": "r²SCAN", "program": "dft", "known_error": "Those of linear gold(I) were 11 to 38% too small, and those of square-planar gold(III) up to 1.9 mm/s off, most of all where the measured one is near zero. These runs use the DFT code's usual PAW data, as the ground state did."}, "notes": ["The hyperfine field rests on the calculated magnetic order, leaves out its orbital and dipolar parts, which can be as large, and isn't given as a value. It has hardly been tested at this nucleus, and may be several times off.", "Spin–orbit coupling is left out, which can move the gradients at and beside Au. In our tests it moved some heavy elements' by next to nothing, and Bi's in Bi₂Se₃ by over half.", "The gradients are those of the magnetic state, whose order, uneven filling of the orbitals or slight distortion can give a site a gradient or an asymmetry that the structure's symmetry forbids.", "The remaining notes are on the crystal's structure and ground state.", "Where the moments lie on non-metals, the gap in r²SCAN can be far narrower than a hybrid functional's.", "r²SCAN can choose the wrong magnetic order, or give one to a crystal that really has none."], "caution": "The crystal's structure or ground state is in some doubt; see the notes after the results.", "structure": {"cell": {"a": 6.22, "b": 6.241, "c": 6.983, "alpha": 73.37, "beta": 84.15, "gamma": 89.21}, "sites": [["Na", "2i", 0.1106, 0.3547, 0.3844], ["Na", "2i", 0.3476, 0.6341, 0.8452], ["Na", "2i", 0.4593, 0.7481, 0.3531], ["Au", "1a", 0, 0, 0], ["F", "2i", 0.0282, 0.281, 0.0558], ["F", "2i", 0.0654, 0.8721, 0.2717], ["F", "2i", 0.2325, 0.524, 0.5991], ["F", "2i", 0.2994, 0.0075, 0.9036], ["F", "2i", 0.3559, 0.5506, 0.1662], ["F", "2i", 0.4174, 0.1128, 0.4023]], "relaxed_in": "r²SCAN", "starting_structure": "a calculated one from the Alexandria database"}, "values": {"sites": {"Au": {"isomer_shift_mm_per_s": null, "quadrupole_splitting_mm_per_s": -0.11, "Vzz_1e21_V_per_m2": -1.01, "asymmetry": 0.57, "Vzz_axis": "at 78° to its shortest bond (to F)", "contact_hyperfine_field_T": null}}}, "ground_state": {"method": "r²SCAN", "program": "dft", "energy_above_hull_meV_per_atom": 49, "magnetic_order": "ferromagnetic", "kind_of_order_is_decided_in_this_method": false}, "notes_on_the_results": {"notes": ["The parameters are for atoms at rest. Velocities are for the γ ray of 77.3 keV. The splitting has the sign of eQVzz, for the ground level's tabulated quadrupole moment Q of +547 mb (Stone, IAEA, INDC(NDS)-0833, 2021).", "At Au the isomer shift comes out as +0.52 mm/s.", "At Au the calculation gives a contact hyperfine field of zero.", "By Löwdin's projections in the DFT code, Au's d orbitals hold 8.24 electrons, and dxy + dx²−y² − (dxz + dyz)/2 − dz² is −0.07, with z along the axis of Vzz. These counts move charge from anions to cations, so they compare only between sites with like neighbours, and to about 0.03 electron. A positive imbalance makes Vzz more positive, but uneven p orbitals, which aren't counted, often outweigh it.", "The isomer shift is against a source in Pt, from the density at the nucleus by a straight line that is fitted to the measured shifts of 12 sites. It misses those by nearly a fifth of their range, so the shift isn't given as a value.", "The remaining notes are on the crystal's structure and ground state.", "The crystal's relaxation moved far from the starting structure.", "The crystal's relaxation began in space group R-3 with 19 atoms in the primitive cell, and didn't keep that symmetry."]}, "run_times": {"this_property": ["r²SCAN single point with electric field gradients (19 atoms, 325 k-points, spin-polarised): 1.8 min on 16 vCPUs (Intel Xeon).", "r²SCAN single point (19 atoms, 325 k-points, spin-polarised): 2.4 min on 16 vCPUs (Intel Xeon).", "Together these used 67 vCPU-minutes."]}}